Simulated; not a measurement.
{"formula": "PbMgSnBr6", "space_group": "P4_2nm", "property": "electric field gradients and quadrupole couplings", "method": {"name": "r²SCAN+rVV10", "program": "dft", "known_error": "In our tests on 74 crystals, 83 quadrupole couplings of various elements lay typically 10% from the measured ones, and within 25% four times in five, though small ones can be far off."}, "notes": ["The gradients are for atoms at rest. Vzz is the tensor's principal value of largest size. A coupling is the size of eQVzz/h, for the isotope's tabulated quadrupole moment Q (Stone, IAEA, INDC(NDS)-0833, 2021). A site's number counts its element's sites in the structure's order.", "Spin–orbit coupling is left out, which can move the gradients at and beside Pb and Sn. In our tests it moved some heavy elements' by next to nothing, and Bi's in Bi₂Se₃ by over half.", "We haven't compared a gradient at Pb with measurement, so the known error doesn't cover it.", "The remaining notes are on the crystal's structure and ground state.", "Without spin–orbit coupling, the gap in r²SCAN+rVV10 of a halide of Tl or Pb is typically about 10% too narrow.", "With spin–orbit coupling a gap in r²SCAN+rVV10 is usually too narrow, so it needn't be nearer the real one than the gap without."], "values": {"sites": {"Pb": {"Vzz_1e21_V_per_m2": -5.57, "asymmetry": 0.26}, "Mg": {"Vzz_1e21_V_per_m2": -0.21, "asymmetry": 0.29, "isotope": "25Mg", "quadrupole_coupling_size_MHz": 0.999, "highest_NQR_line_MHz": 0.295}, "Sn": {"Vzz_1e21_V_per_m2": -2.25, "asymmetry": 0.53}, "Br1": {"Vzz_1e21_V_per_m2": -19.1, "asymmetry": 0.28, "Vzz_axis": "at right angles to c", "isotope": "79Br", "quadrupole_coupling_size_MHz": 142, "highest_NQR_line_MHz": 72.0}, "Br2": {"Vzz_1e21_V_per_m2": -19.5, "asymmetry": 0.49, "Vzz_axis": "at right angles to c", "isotope": "79Br", "quadrupole_coupling_size_MHz": 146, "highest_NQR_line_MHz": 75.7}, "Br3": {"Vzz_1e21_V_per_m2": -19.9, "asymmetry": 0.67, "Vzz_axis": "at right angles to c", "isotope": "79Br", "quadrupole_coupling_size_MHz": 149, "highest_NQR_line_MHz": 79.7}}}, "structure": {"cell": {"a": 6.799, "c": 12.874}, "sites": [["Pb", "2a", 0, 0, 0], ["Mg", "2a", 0, 0, 0.334], ["Sn", "2a", 0, 0, 0.6679], ["Br", "4c", 0.1877, 0.1877, 0.4878], ["Br", "4c", 0.1921, 0.1921, 0.1832], ["Br", "4c", 0.22, 0.22, 0.8321]], "relaxed_in": "r²SCAN+rVV10", "starting_structure": "a calculated one from the Alexandria database"}, "ground_state": {"method": "r²SCAN+rVV10", "program": "dft", "energy_above_hull_meV_per_atom": 71, "magnetic_order": "none"}, "notes_on_the_results": {"notes": ["By Löwdin's projections, Br1's p orbital along the axis of Vzz holds 1.95 electrons, and the two across it 1.77 each on average; Br2's p orbital along the axis of Vzz holds 1.95 electrons, and the two across it 1.77 each on average; Br3's p orbital along the axis of Vzz holds 1.96 electrons, and the two across it 1.78 each on average. These counts move charge from anions to cations, so they compare only between sites with like neighbours, and to about 0.03 electron. In our tests an imbalance of under 0.2 electron followed the gradient poorly."]}, "run_times": {"this_property": ["r²SCAN+rVV10 single point with electric field gradients (18 atoms, 64 k-points): 71 s on 4 vCPUs (Intel Xeon).", "r²SCAN+rVV10 single point (18 atoms, 64 k-points): 2.0 min on 4 vCPUs (Intel Xeon).", "Together these used 13 vCPU-minutes."]}}